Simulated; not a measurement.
{"formula": "YTaGe", "space_group": "P4/nmm", "property": "magnetic moments under pressure", "method": {"name": "r²SCAN, from cells of slightly less and more volume with the shape and atoms relaxed, at 0 K", "program": "dft", "known_error": "In our tests of r²SCAN on three strongly magnetic metals, the net moment's fall with pressure was within 12% of the measured one in two of them, but three times too small in YFe₂, and in 29 crystals whose d ln m/d ln V was 1 or more, another meta-GGA found no magnetic order in half, and typically differed by a factor of two in the rest."}, "notes": ["The values leave out spin–orbit coupling.", "The remaining notes are on the crystal's structure and ground state.", "r²SCAN can give a metal moments that are too large, or that the real one lacks, and can choose the wrong order."], "values": {"log_moment_slope_with_log_volume": -0.28, "hydrostatic_bulk_modulus_GPa": 111}, "structure": {"origin_choice": 2, "cell": {"a": 4.006, "c": 7.89}, "sites": [["Y", "2c", 0.25, 0.25, 0.3522], ["Ta", "2a", 0.75, 0.25, 0], ["Ge", "2c", 0.25, 0.25, 0.7582]], "relaxed_in": "r²SCAN", "starting_structure": "a calculated one, made by putting other elements into a structure from the Materials Project or the Crystallography Open Database and relaxing it with the learned potential PET-OMat"}, "ground_state": {"method": "r²SCAN", "program": "dft", "energy_above_hull_meV_per_atom": 4, "magnetic_order": "ferromagnetic"}, "notes_on_the_results": {"notes": ["With 2% less and more volume (steps of 0.02 in ln V), and the shape and atoms relaxed, in the same magnetic order, the pressure changes by +2.32 and −2.12 GPa, which is a bulk modulus of 111 GPa. Each 1% of volume changes a by 0.30% and c by 0.41%.", "The integral of the spin density's size, which is 0.24 μB per atom, changes by +0.40% when squeezed and by −0.73% when stretched, so d ln m/d ln V is −0.28. The net moment changes by +0.003 and −0.006 μB per formula unit."]}, "run_times": {"this_property": ["r²SCAN relaxation in a fixed cell, 5 runs (6 atoms, 720 k-points, spin-polarised): from 9 s (1 step) to 22 s (3 steps) on 16 vCPUs (Intel Xeon), summing to 81 s."]}}